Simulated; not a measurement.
{"formula": "Fr2TlSbI6", "space_group": "Fm-3m", "property": "spin–orbit splittings at the band edges", "method": {"name": "r²SCAN with spin–orbit coupling", "program": "dft", "known_error": "In our tests on 11 semiconductors with no atom heavier than tellurium, r²SCAN's split-off energies were typically 5% under the measured ones (in Carrier and Wei, arXiv:cond-mat/0403409), while its gaps are usually too narrow, and its spin splittings have had only one test against measurement (Sakano et al., arXiv:1205.3005)."}, "notes": ["The bands, and so the gap, were made self-consistent with spin–orbit coupling, with no atom moved.", "The crystal has an inversion, which with time reversal keeps every level twofold, so no band's spins are split.", "The remaining notes are on the crystal's structure and ground state.", "Nearly all the compounds of Fr from which the hull is built are copies of like elements' compounds, so a missing competing phase is likelier than usual.", "The ground state's two gaps alone don't show whether spin–orbit coupling has inverted the bands.", "Without spin–orbit coupling, the gap in r²SCAN+rVV10 of a halide of Tl or Pb is typically about 10% too narrow.", "With spin–orbit coupling a gap in r²SCAN+rVV10 is usually too narrow, unless the bands are inverted, so it needn't be nearer the real one than the gap without."], "caution": "Some of these results are doubtful; see the notes after them.", "structure": {"cell": {"a": 12.441}, "sites": [["Fr", "8c", 0.25, 0.25, 0.25], ["Tl", "4a", 0, 0, 0], ["Sb", "4b", 0.5, 0.5, 0.5], ["I", "24e", 0.2592, 0, 0]], "relaxed_in": "r²SCAN+rVV10", "starting_structure": "a guess, made by putting other elements into another crystal's structure, with its cell estimated from like compounds, by learned potentials and a fit to DFT's volumes"}, "values": {"r²SCAN_gap_without_the_coupling_eV": 0.83, "r²SCAN_gap_with_the_coupling_eV": 0.18, "valence_top_at": "Γ", "conduction_bottom_at": "Γ", "valence_spin_splitting_meV": 0, "valence_spin_splitting_coefficient_α_eV_Å": 0, "conduction_split_off_energy_eV": 0.8, "conduction_spin_splitting_meV": 0, "conduction_spin_splitting_coefficient_α_eV_Å": 0}, "ground_state": {"method": "r²SCAN+rVV10", "program": "dft", "energy_above_hull_meV_per_atom": 36, "magnetic_order": "none"}, "notes_on_the_results": {"notes": ["In so narrow a gap the coupling may have inverted the bands, which this calculation doesn't check.", "Without the coupling, the conduction edge at Γ is a threefold level. With it, the edge there is twofold, counting spins, and a fourfold level lies 795 meV higher, which is the split-off energy.", "Without the coupling, the valence edge isn't a threefold level that lies clear of the other bands, so it gets no split-off energy."]}, "run_times": {"this_property": ["r²SCAN single point, 2 runs (10 atoms): 13 s (3×3×3 k-mesh) and 22 s (5×5×5 k-mesh) on 4 vCPUs (Intel Xeon).", "r²SCAN single point with band energies, 2 runs (10 atoms, 4×4×4 k-mesh): 24 s (bands at 2 k-points) and 40 s (bands at 20 k-points) on 4 vCPUs (Intel Xeon).", "r²SCAN+SOC single point with band energies (10 atoms, 3×3×3 k-mesh, with a search for the band edges over many further k-points): 2.6 min on 16 vCPUs (Intel Xeon).", "Together these used 48 vCPU-minutes."]}}